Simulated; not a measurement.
{"title": "Selective deposition: Hf(NMe₂)₄ [tetrakis(dimethylamido)hafnium] on a layer of the inhibitor SiMe₂(nOct)(NMe₂) [(dimethylamino)dimethyl(octyl)silane] on amorphous SiO₂ with 4.1 OH per nm²", "layer": {"each_molecule_binds_by": "SiMe₂(nOct)(NMe₂) + H* → SiC₁₀H₂₃* + C₂H₇N", "molecules_in_the_full_cell": 4, "molecules_per_nm2": 2.8, "note": "The layer is taken as given here, whether or not it would form and last at a process's temperature."}, "notation": "A star marks what is bound to the surface, and an inhibitor's group is written as its formula in square brackets.", "series": [{"series": "Selective deposition: Hf(NMe₂)₄ [tetrakis(dimethylamido)hafnium] on a layer of SiMe₂(nOct)(NMe₂) [(dimethylamino)dimethyl(octyl)silane] on each surface", "what_changes": "the surface"}, {"series": "Selective deposition: each precursor on a layer of SiMe₂(nOct)(NMe₂) [(dimethylamino)dimethyl(octyl)silane] on amorphous SiO₂ with 4.1 OH per nm²", "what_changes": "the precursor"}, {"series": "Selective deposition: Hf(NMe₂)₄ [tetrakis(dimethylamido)hafnium] on a layer of each inhibitor on amorphous SiO₂ with 4.1 OH per nm²", "what_changes": "the inhibitor"}], "method": {"slab": "The slab was cut from a glass that the learned potential PET-MAD-S 1.6 quenched from the melt, and that r²SCAN+rVV10 relaxed to zero stress. Its lower part is held, and the cut bonds there are capped with H or OH. That potential chose which silanols to condense, and annealed the top, and r²SCAN+rVV10 then chose among several forms. Learned potentials proposed the layer's packing. For this record DFT relaxed all but the 34 held atoms of the slab's 233 (Si₃₃C₄₀H₁₀₀O₆₀), in a periodic cell of 12.05 by 12.04 Å at 91° (1.45 nm²) that is 37.5 Å high. Those atoms and that height are the full layer's.", "dft": "Plane-wave PAW DFT, with a cutoff of 540 eV (around which the plane waves fade out), the Γ point alone, Gaussian smearing of 0.01 eV and a dipole correction. Each gas is one molecule in a box, at the same cutoff. Structures were converged on r²SCAN+rVV10's own forces, to 0.05 eV/Å, or at worst 0.1, unless a doubt says otherwise, by our optimiser, in which a learned potential only chooses the next point. Each energy is then a single point with a search for lower electronic states, magnetic ones included. The values in HSE06-D3(BJ), optB88-vdW, rev-vdW-DF2 and ωB97M-V are such single points on r²SCAN+rVV10's structures, and not those methods' own minima or saddles.", "search": "The structures were proposed by the potential PET-MAD (PET-MAD-S 1.6, learned from r²SCAN without spin), with D3(BJ) added. For binding, the whole precursor was dropped on the layer from up to 40 starts, and the lowest were briefly annealed with the layer. A reaction's own start counts as bound too, unless the potential's way in to it has a hump that would hinder it. A lower start behind such a hump is noted, or listed as a reaction if it binds by over 1.8 eV. Each search's energies count from the lowest, in DFT, of a few forms of the layer alone, among them any lower one that it had itself made. These reactions were searched, unless a note says otherwise: up to three sorts with the face itself, at the roomiest places that the layer leaves, and the likeliest of a few sorts of attack on the inhibitor. For each, the precursor was lowered into the layer from up to 40 starts, held with its bonds half made, and annealed. The lowest structures were climbed to saddles, or scanned along those bonds. Where the top was low, the precursor was also drawn back out by stages, to look for a higher point on its way in. DFT then converged the best path's top and its products, but didn't follow the path between them. A saddle has a negative curvature in DFT along the reacting bonds, and may have soft unstable motions besides. Where none was reached, the top is a structure that springs held, without the springs' energy, which can lie above or below the true saddle. Where the way in has a top too, the values are for the one whose free energy at 500 K is estimated to be higher, and each rate takes whichever is higher by its own method and temperature. A second learned potential also annealed some of the best structures, and its structure is used where DFT found that clearly lower. A lower pose or path, or another reaction altogether, may exist.", "states": "All of these are r²SCAN+rVV10's, unless a key names another method. An atom's number is its place in the cell, and a bonded neighbour is any atom within about 1.3 times the sum of the covalent radii, which at a saddle can be a mere contact. Energies count from the surface before the step, with any arriving gas far away. A slab's gap and edges are those of the whole thin slab at its k-points, surface states and underside included, so they aren't the material's own. The dipole is the whole cell's, and is positive where its positive end is on top. The room above a site is the mean distance to the inhibitors' nearest heavy atom from points 1.5, 3 and 4.5 Å above it, each counted up to 6 Å. Positions are those of the precursor and the atoms that hold it, with the vacuum along +z.", "rates": "Rates are by transition-state theory, from each named method's energies on r²SCAN+rVV10's structures, with a value for each temperature. The spread is the range of the methods' logarithms. rev-vdW-DF2 and optB88-vdW are close kin, so their agreement shows little. Gases are ideal, with their translation, rigid rotation, symmetry number and spin. Calculated vibrations are r²SCAN+rVV10's harmonic ones, of the whole molecule and of the surface's light atoms that it engages. A small imaginary one counts as real, and any under 50 cm⁻¹ is raised to that. Estimated vibrations come from a rule of ours, which turns a gas's rigid motions into soft vibrations and is fitted to calculated ones, so their prefactors are only typical ones. On 919 calculated states, most of them outside that fit, it misses the free energy's thermal part by 12% on average (about 13-fold in a rate at 280 °C), and by far more with bulky ligands, so it's shifted to match a like calculated state where there is one. For a bulky precursor that is bonded or reacting on an insulator's layer, that shift instead comes from fits of ours to how tightly its structure is held, made on about 4,000 calculated states. With each face left out in turn, they miss those states' thermal part by 5% on average (about threefold in a rate at 250 °C). They're less sure in the most crowded states, and at a top that is no saddle. Every site is taken to cover 0.2 nm², to match the calculated one, to ignore its neighbours and to trap each molecule that strikes it while it's empty. Desorption follows from that by detailed balance. “At once” marks a constant over kT/h, about 10¹³ s⁻¹, where this theory fails and no spread is given. A reaction's rate is how fast an unreacted site is converted for good, if that were its only reaction. A product can fall back until its by-product leaves, or until a further step uses it up, which is assumed to take a second. Only the time that a site spends unreacted is counted, so a rate can exceed that step's. The rate includes the wait for a molecule, so it can't exceed the collisions, and methods that all reach that limit may still differ on the barrier. Tunnelling, other conformers and a weakly bound molecule's free gliding are left out, so the spread isn't the whole error. These are single steps on an ideal face, and not rates of growth."}, "known_errors": ["This method's transition states missed our check against measurements: r²SCAN+rVV10 put 18 of 19, mostly of small molecules on silicon and metals, lower against the gas than experiments do, and was off by 0.38 eV on average (76% of their mean size, or 3.7 decades in a rate at 250 °C), and rev-vdW-DF2 by 0.30 eV (59%). A second check judged r²SCAN+rVV10's mean errors by pass marks that we fixed beforehand. Its measurements are mostly of small molecules, and its desorptions mostly of weakly bound ones, near 200 K. The 55 free-energy barriers to desorption from metals were 22% off, mostly too high, which passes, but is no better than guessing one value for all (rev-vdW-DF2 was 30% off, mostly too low, and misses). Without Au and Ag r²SCAN+rVV10's error is 32%, which would miss. The 31 on bare oxides and graphite were 18% off, which passes (rev-vdW-DF2 was 29% off, and misses). The 20 prefactors of desorption were 1.5 decades off, mostly too high, which only just passes, but is no better than guessing one value for all. The 16 free-energy barriers to a first reaction on metals were 26% off, mostly too low, which misses (rev-vdW-DF2 was 26% off, mostly too low, and misses). The 14 free-energy barriers to a layer's decomposition on metals were 51% off, mostly too high, which misses, and is no better than guessing one value for all (rev-vdW-DF2 was 50% off, and misses). The worst was four times too high, in a perfect layer that left its fragments no free site, and 3 more layers gave no value. The 10 chances that a precursor reacts at a collision were 4.2 decades off, too high in 8, which misses, and is no better than guessing one value for all (rev-vdW-DF2 was 4.0 decades off, too high in 8, and misses). About half of those references are our estimates from the dose that saturates a face, whereas the calculation is for its best site. The 12 chances that H₂ or CH₄ reacts at a collision with a metal were 1.6 decades off, too high in 12, which passes (rev-vdW-DF2 was 1.0 decades off, too high in 10, and passes). The 43 full layers' densities were 27% off, which misses. On metals the outcome was right for 42 of 43 molecules that react on heating, and 18 of 27 that leave whole, which misses. Another 5 of its slowest cases hadn't ended. No rate was checked for a precursor of Mo, Ru or Hf, on a native oxide, or for any precursor on a layer.", "The layer is one packing in a small periodic cell, on an ideal slab, and a missing molecule repeats in every cell. A real layer has a range of gaps, and boundaries and dirt, and can spread aside to make room. A co-reactant can also change it, as by hydrolysing a silane's remaining ligands. So these numbers don't say whether a real film grows. No barrier in a layer has been checked against a measurement.", "Forty cases on layers were searched again, from another seed and with twice the effort. In r²SCAN+rVV10, 76 bound states moved by 0.06 eV on average (5% of the binding), and three were lower by 0.2 to 0.9 eV. 126 reactions' tops moved by 0.15 eV (13% of their mean distance from the gas's level): 12 were lower by 0.2 to 1.3 eV, and 14 higher by 0.2 to 1.0. So the fastest rate at 250 °C moved over a hundredfold on 17 of 75 faces. Both searches share their potentials and their rules for sites, and can miss the same path.", "Outside the rates, energies are electronic ones, extrapolated to no smearing, with no zero-point, thermal or entropy terms and no spin–orbit coupling. They hold for this slab and coverage, and the slab's size wasn't varied for this case.", "These are calculated steps on ideal slabs, and no forecast of whether or where a film grows, even where the methods agree. A rule that we built on such steps called 22 of 50 published cases of selective deposition rightly (44%), where always saying “no selectivity” gets 25.", "The SiO₂ slab isn't in its lowest form. The values here count from the slab as it was prepared, unless they say otherwise."], "doubts": ["This is one patch of 1.5 nm² of one glass, whose sites differ from each other and from other patches'. It has strained small rings, and hollows about 5 Å deep."], "on_the_full_layer": {"the_layer_alone": {"room_above_the_roomiest_site_Å": 2.6, "gap_eV": {"r²SCAN+rVV10": 5.37, "HSE06-D3(BJ)": 6.27}, "band_edges_from_the_vacuum_eV": {"r²SCAN+rVV10": {"highest_filled": -6.47, "lowest_empty": -1.09}, "HSE06-D3(BJ)": {"highest_filled": -7.09, "lowest_empty": -0.82}}, "dipole_e_Å": 0.16}, "binding": {"value": {"quantity": "adsorption energy of the whole precursor, which is negative where it binds", "eV": {"r²SCAN+rVV10": -1.02, "HSE06-D3(BJ)": -1.0, "optB88-vdW": -1.32, "rev-vdW-DF2": -0.88, "ωB97M-V": -1.16}, "agreement": "The slab's 5 methods with dispersion agree on the sign, and span 0.44 eV, or 43% of r²SCAN+rVV10's value."}, "held_by": "no bond or hydrogen bond, going by distances", "shortest_distances_Å": {"its H to an inhibitor's H": 2.26}, "height_of_its_Hf_above_the_undisturbed_layer's_highest_heavy_atom_Å": -0.8, "bader_charge_of_the_bound_molecule_e": 0.02}, "reactions": [{"sort": "exchange of its NMe₂ with the face's O–H", "equation": "O–H* + Hf(NMe₂)₄ → O–Hf(NMe₂)₃* + HNMe₂"}, {"sort": "an attack across the Si–O bond that anchors the inhibitor", "equation": "O–[C₁₀H₂₃Si]* + Hf(NMe₂)₄ → O–Hf(NMe₂)₃* + [C₁₀H₂₃Si]NMe₂"}], "rates": {"celsius": [150, 250, 350], "gas_pressure_Pa": 10, "log10_collisions_with_a_site_per_second": [4.1, 4.1, 4.0], "the_whole_molecule": {"vibrations": "estimated", "entropy_of_adsorption_J_per_mol_K_at_250_C_and_1_bar": -215, "desorption": {"log10_prefactor_per_second_at_250_C": 19.1, "arrhenius_activation_energy_eV_at_250_C": {"r²SCAN+rVV10": 0.91, "rev-vdW-DF2": 0.77, "optB88-vdW": 1.2, "HSE06-D3(BJ)": 0.88, "ωB97M-V": 1.05}, "log10_rate_constant_per_second": {"r²SCAN+rVV10": [8.2, 10.3, 11.7], "rev-vdW-DF2": [9.9, 11.7, 12.9], "optB88-vdW": [4.7, 7.5, 9.3], "HSE06-D3(BJ)": [8.5, 10.6, 11.9], "ωB97M-V": [6.5, 9.0, 10.6], "spread": [5.2, 4.2, 3.6]}}, "log10_share_of_sites_taken_if_it_did_not_react": {"r²SCAN+rVV10": [-4.1, -6.2, -7.7], "rev-vdW-DF2": [-5.8, -7.6, -8.8], "optB88-vdW": [-0.7, -3.4, -5.3], "HSE06-D3(BJ)": [-4.4, -6.5, -7.9], "ωB97M-V": [-2.4, -4.9, -6.5], "spread": [5.1, 4.2, 3.5]}}, "reactions": [{"equation": "O–H* + Hf(NMe₂)₄ → O–Hf(NMe₂)₃* + HNMe₂"}, {"equation": "O–[C₁₀H₂₃Si]* + Hf(NMe₂)₄ → O–Hf(NMe₂)₃* + [C₁₀H₂₃Si]NMe₂, where the inhibitor's group is in square brackets", "vibrations": "estimated", "over_its_transition_state_from_the_bound_molecule": {"log10_prefactor_per_second_at_250_C": 7.3, "log10_rate_constant_per_second": {"r²SCAN+rVV10": [-26.7, -20.2, -15.8], "rev-vdW-DF2": [-29.3, -22.3, -17.6], "optB88-vdW": [-28.8, -21.9, -17.2], "HSE06-D3(BJ)": [-29.8, -22.8, -17.9], "ωB97M-V": [-23.5, -17.6, -13.6], "spread": [6.3, 5.2, 4.3]}}, "log10_rate_per_site_per_second_if_it_were_the_only_reaction": {"r²SCAN+rVV10": [-30.8, -26.4, -23.4], "rev-vdW-DF2": [-35.1, -29.9, -26.4], "optB88-vdW": [-29.4, -25.3, -22.5], "HSE06-D3(BJ)": [-34.3, -29.2, -25.8], "ωB97M-V": [-25.9, -22.5, -20.1], "spread": [9.2, 7.4, 6.3]}}]}}, "on_the_layer_with_one_molecule_missing": {"the_layer_alone": {"room_above_the_roomiest_site_Å": 3.8, "gap_eV": {"r²SCAN+rVV10": 5.16, "HSE06-D3(BJ)": 6.06}, "band_edges_from_the_vacuum_eV": {"r²SCAN+rVV10": {"highest_filled": -6.56, "lowest_empty": -1.4}, "HSE06-D3(BJ)": {"highest_filled": -7.19, "lowest_empty": -1.13}}, "dipole_e_Å": -0.08}, "binding": {"value": {"quantity": "adsorption energy of the whole precursor, which is negative where it binds", "eV": {"r²SCAN+rVV10": -0.87, "HSE06-D3(BJ)": -0.85, "optB88-vdW": -1.16, "rev-vdW-DF2": -0.76, "ωB97M-V": -0.99}, "agreement": "The slab's 5 methods with dispersion agree on the sign, and span 0.40 eV, or 46% of r²SCAN+rVV10's value."}, "held_by": "no bond or hydrogen bond, going by distances", "shortest_distances_Å": {"its H to an inhibitor's H": 2.25}, "height_of_its_Hf_above_the_undisturbed_layer's_highest_heavy_atom_Å": -1.4, "bader_charge_of_the_bound_molecule_e": 0.0, "notes_on_the_results": {"doubts": ["The precursor binds less strongly here than on the full layer. That layer's pose was tried here too, less the missing molecule, and did worse than there.", "The search met a form of the layer that lies 0.50 eV below the one that it was given, and its energies count from that."]}}, "reactions": [{"sort": "exchange of its NMe₂ with the face's O–H", "equation": "O–H* + Hf(NMe₂)₄ → O–Hf(NMe₂)₃* + HNMe₂", "outcome": "DFT converged a saddle, which in the learned potential leads from the whole precursor to the products. On the way in between the inhibitors, the potential found no hump that lay above both its own top of the reaction and a level 1.1 eV under the gas.", "values": [{"quantity": "energy of the saddle, from the layer and the gas apart", "eV": {"r²SCAN+rVV10": -0.22, "HSE06-D3(BJ)": -0.09, "optB88-vdW": -0.49, "rev-vdW-DF2": 0.02, "ωB97M-V": -0.38}, "agreement": "The slab's 5 methods with dispersion lie on both sides of zero, and span 0.51 eV, or 232% of r²SCAN+rVV10's value."}, {"quantity": "barrier, from the bound precursor to the saddle", "eV": {"r²SCAN+rVV10": 0.64, "HSE06-D3(BJ)": 0.76, "optB88-vdW": 0.66, "rev-vdW-DF2": 0.77, "ωB97M-V": 0.61}, "agreement": "The slab's 5 methods with dispersion span 0.16 eV, or 25% of r²SCAN+rVV10's value."}, {"quantity": "reaction energy with all the products on the surface, from the layer and the gas apart", "eV": {"r²SCAN+rVV10": -1.38, "HSE06-D3(BJ)": -1.21, "optB88-vdW": -1.57, "rev-vdW-DF2": -1.0, "ωB97M-V": -1.71}, "agreement": "The slab's 5 methods with dispersion agree on the sign, and span 0.71 eV, or 51% of r²SCAN+rVV10's value."}, {"quantity": "reaction energy with its last product in the gas, from the layer and the gas apart", "eV": {"r²SCAN+rVV10": -0.87, "HSE06-D3(BJ)": -0.87, "optB88-vdW": -1.03, "rev-vdW-DF2": -0.66, "ωB97M-V": -1.08}, "agreement": "The slab's 5 methods with dispersion agree on the sign, and span 0.42 eV, or 48% of r²SCAN+rVV10's value."}], "states": [{"state": "the reaction's top", "energy_eV": -0.22, "lengths_Å": {"H97–N203": 1.46, "Hf201–O96": 2.85, "O96–H97": 1.1, "Hf201–N203": 2.14}, "height_of_its_Hf_above_the_undisturbed_layer's_highest_heavy_atom_Å": -5.0, "bonded_neighbours_Å": {"O96": "H97 1.10, Si74 1.61", "H97": "O96 1.10", "Hf201": "N230 2.02, N212 2.02, N221 2.04, N203 2.14", "N203": "C204 1.46, C202 1.46, Hf201 2.14"}, "bader_charges_e": {"O96": -1.52, "H97": 0.59, "Hf201": 2.42, "N203": -1.26}, "gap_eV": {"r²SCAN+rVV10": 3.63, "HSE06-D3(BJ)": 4.49}, "dipole_e_Å": 0.13}, {"state": "the products on the surface", "energy_eV": -1.38, "lengths_Å": {"H97–N203": 1.02, "Hf201–O96": 2.11, "O96–H97": 2.48, "Hf201–N203": 2.35}, "height_of_its_Hf_above_the_undisturbed_layer's_highest_heavy_atom_Å": -5.6, "bonded_neighbours_Å": {"O96": "Si74 1.59, Hf201 2.11", "H97": "N203 1.02", "Hf201": "N212 2.03, N221 2.05, N230 2.10, N203 2.35, O96 2.11", "N203": "H97 1.02, C204 1.47, C202 1.47, Hf201 2.35"}, "bader_charges_e": {"O96": -1.57, "H97": 0.4, "Hf201": 2.49, "N203": -1.13}, "gap_eV": {"r²SCAN+rVV10": 3.38, "HSE06-D3(BJ)": 4.23}, "dipole_e_Å": 0.0}, {"state": "the surface without what leaves", "energy_eV": -0.87, "lengths_Å": {"Hf201–O96": 1.98}, "height_of_its_Hf_above_the_undisturbed_layer's_highest_heavy_atom_Å": -5.8, "bonded_neighbours_Å": {"O96": "Si74 1.60, Hf201 1.98", "Hf201": "O96 1.98, N212 2.02, N221 2.02, N230 2.04"}, "bader_charges_e": {"O96": -1.53, "Hf201": 2.46}, "gap_eV": {"r²SCAN+rVV10": 3.52, "HSE06-D3(BJ)": 4.39}, "dipole_e_Å": 0.1}], "positions_Å": {"the reaction's top": "Si74 7.34 1.94 14.91; O96 7.10 2.72 16.29; H97 6.10 2.60 16.74; Hf201 6.77 2.23 19.08; C202 4.40 1.05 17.33; N203 5.09 2.27 17.75; C204 4.10 3.28 18.09; H205 3.64 0.78 18.08; H206 3.90 1.18 16.37; H207 5.09 0.22 17.23; H208 4.56 4.19 18.46; H209 3.42 2.91 18.87; H210 3.49 3.54 17.22; C211 7.37 -0.64 18.45; N212 7.23 0.31 19.54; C213 7.55 -0.26 20.83; H214 6.58 -1.40 18.45; H215 7.35 -0.13 17.48; H216 8.33 -1.16 18.51; H217 6.95 -1.16 21.03; H218 7.36 0.46 21.62; H219 8.61 -0.56 20.89; C220 9.02 4.30 18.10; N221 8.40 3.45 19.10; C222 9.24 3.27 20.27; H223 8.29 4.63 17.37; H224 9.81 3.77 17.56; H225 9.48 5.19 18.56; H226 9.42 4.23 20.78; H227 8.76 2.61 21.00; H228 10.22 2.84 20.03; C229 6.08 3.90 21.69; N230 5.89 2.77 20.81; C231 4.77 1.94 21.23; H232 6.96 4.47 21.40; H233 5.22 4.58 21.67; H234 6.21 3.58 22.74; H235 4.65 1.09 20.55; H236 4.92 1.53 22.24; H237 3.82 2.50 21.24"}, "notes_on_the_results": {"doubts": ["The search met a form of the layer that lies 0.50 eV below the one that it was given, and its energies count from that."]}}, {"sort": "an attack across the Si–O bond that anchors the inhibitor", "equation": "O–[C₁₀H₂₃Si]* + Hf(NMe₂)₄ → O–Hf(NMe₂)₃* + [C₁₀H₂₃Si]NMe₂, where the product has changes beyond this equation (with all the products on the surface, 1 N–H bond formed with the surface's H)"}], "rates": {"celsius": [150, 250, 350], "gas_pressure_Pa": 10, "log10_collisions_with_a_site_per_second": [4.1, 4.1, 4.0], "the_whole_molecule": {"vibrations": "estimated", "entropy_of_adsorption_J_per_mol_K_at_250_C_and_1_bar": -215, "desorption": {"log10_prefactor_per_second_at_250_C": 19.1, "arrhenius_activation_energy_eV_at_250_C": {"r²SCAN+rVV10": 0.75, "rev-vdW-DF2": 0.64, "optB88-vdW": 1.05, "HSE06-D3(BJ)": 0.74, "ωB97M-V": 0.87}, "log10_rate_constant_per_second": {"r²SCAN+rVV10": [10.1, 11.8, 13.0], "rev-vdW-DF2": [11.4, 12.9, "at once"], "optB88-vdW": [6.6, 9.0, 10.6], "HSE06-D3(BJ)": [10.3, 12.0, "at once"], "ωB97M-V": [8.7, 10.7, 12.0], "spread": [4.8, 3.9, null]}}, "log10_share_of_sites_taken_if_it_did_not_react": {"r²SCAN+rVV10": [-6.0, -7.8, -8.9], "rev-vdW-DF2": [-7.3, -8.8, -9.8], "optB88-vdW": [-2.5, -4.9, -6.6], "HSE06-D3(BJ)": [-6.2, -7.9, -9.1], "ωB97M-V": [-4.5, -6.6, -8.0], "spread": [4.8, 3.9, 3.2]}}, "reactions": [{"equation": "O–H* + Hf(NMe₂)₄ → O–Hf(NMe₂)₃* + HNMe₂", "vibrations": "calculated and estimated", "over_its_transition_state_from_the_bound_molecule": {"log10_prefactor_per_second_at_250_C": 8.9, "arrhenius_activation_energy_eV_at_250_C": {"r²SCAN+rVV10": 0.6, "rev-vdW-DF2": 0.73, "optB88-vdW": 0.62, "HSE06-D3(BJ)": 0.72, "ωB97M-V": 0.57}, "log10_rate_constant_per_second": {"r²SCAN+rVV10": [1.7, 3.1, 4.0], "rev-vdW-DF2": [0.1, 1.8, 2.9], "optB88-vdW": [1.5, 2.9, 3.8], "HSE06-D3(BJ)": [0.3, 1.9, 3.1], "ωB97M-V": [2.1, 3.4, 4.3], "spread": [2.0, 1.6, 1.4]}}, "log10_reverse_rate_constant_per_second": {"r²SCAN+rVV10": [1.4, 3.9, 5.6], "rev-vdW-DF2": [3.1, 5.3, 6.7], "optB88-vdW": [2.4, 4.7, 6.2], "HSE06-D3(BJ)": [1.9, 4.3, 5.9], "ωB97M-V": [-0.7, 2.2, 4.1], "spread": [3.8, 3.1, 2.6]}, "desorption_of_its_by_product": "at once", "log10_chance_that_a_colliding_molecule_reacts_before_it_leaves": {"r²SCAN+rVV10": [-8.4, -8.8, -9.0], "rev-vdW-DF2": [-11.3, -11.1, -10.9], "optB88-vdW": [-5.2, -6.1, -6.8], "HSE06-D3(BJ)": [-10.0, -10.1, -10.1], "ωB97M-V": [-6.6, -7.3, -7.7], "spread": [6.1, 5.0, 4.1]}, "log10_rate_per_site_per_second_if_it_were_the_only_reaction": {"r²SCAN+rVV10": [-4.3, -4.7, -4.9], "rev-vdW-DF2": [-7.2, -7.0, -6.9], "optB88-vdW": [-1.0, -2.1, -2.7], "HSE06-D3(BJ)": [-5.9, -6.0, -6.0], "ωB97M-V": [-2.5, -3.2, -3.7], "spread": [6.2, 4.9, 4.2]}}, {"equation": "O–[C₁₀H₂₃Si]* + Hf(NMe₂)₄ → O–Hf(NMe₂)₃* + [C₁₀H₂₃Si]NMe₂, where the inhibitor's group is in square brackets, and the product has changes beyond this equation (with all the products on the surface, 1 N–H bond formed with the surface's H)", "vibrations": "estimated", "over_its_transition_state_from_the_bound_molecule": {"log10_prefactor_per_second_at_250_C": 8.3, "log10_rate_constant_per_second": {"r²SCAN+rVV10": [-20.5, -15.0, -11.3], "rev-vdW-DF2": [-21.8, -16.1, -12.1], "optB88-vdW": [-22.2, -16.4, -12.4], "HSE06-D3(BJ)": [-22.5, -16.6, -12.6], "ωB97M-V": [-20.6, -15.1, -11.4], "spread": [2.0, 1.6, 1.3]}}, "log10_rate_per_site_per_second_if_it_were_the_only_reaction": {"r²SCAN+rVV10": [-26.5, -22.8, -20.2], "rev-vdW-DF2": [-29.1, -24.9, -22.0], "optB88-vdW": [-24.7, -21.3, -19.0], "HSE06-D3(BJ)": [-28.7, -24.5, -21.7], "ωB97M-V": [-25.2, -21.7, -19.3], "spread": [4.4, 3.6, 3.0]}}]}}, "run_times": ["annealing of the layer with the learned potential PET-MAD and D3(BJ), 2 runs (200 to 233 atoms): 1,495 to 1,581 s each on 16 vCPUs (AMD EPYC).", "search for the precursor's poses on the layer with the learned potential PET-MAD and D3(BJ), 2 runs (237 to 270 atoms): 1,123 to 3,045 s each on 16 vCPUs (AMD EPYC).", "search for the precursor's reaction in the layer with the learned potential PET-MAD and D3(BJ), 4 runs (237 to 270 atoms): 4,793 to 12,632 s each on 16 vCPUs (AMD EPYC).", "r²SCAN+rVV10 relaxation of a molecule in the DFT code, with the learned potential PET-MAD choosing the steps, 3 runs (37 to 43 atoms): 101 to 172 s each on 16 vCPUs (AMD EPYC, Intel Xeon).", "r²SCAN+rVV10 single point of a molecule in the DFT code, with a search for lower electronic states, 3 runs (37 to 43 atoms): 54 to 136 s each on 16 vCPUs (AMD EPYC, Intel Xeon).", "r²SCAN+rVV10 relaxation, with the learned potential PET-MAD choosing the steps, 29 runs (194 to 270 atoms): 35 to 813 s each on 16 vCPUs (AMD EPYC, Intel Xeon).", "anneals by molecular dynamics, and relaxations with a learned potential, and not DFT, 7 runs (237 to 270 atoms): 145 to 195 s each on one shared H100.", "r²SCAN+rVV10 single point, with a search for lower electronic states, 19 runs (194 to 270 atoms): 65 to 520 s each on 16 vCPUs (AMD EPYC, Intel Xeon).", "r²SCAN+rVV10 search for a saddle in the DFT code, with the learned potential PET-MAD choosing the steps, 8 runs (237 to 270 atoms): 136 to 1,704 s each on 16 vCPUs (AMD EPYC, Intel Xeon).", "r²SCAN+rVV10 relaxation of a molecule in the DFT code, with the learned potential PET-MAD choosing the steps (10 atoms): 20 s on 8 vCPUs (AMD EPYC).", "r²SCAN+rVV10 single point of a molecule in the DFT code, with a search for lower electronic states (10 atoms): 21 s on 8 vCPUs (AMD EPYC).", "rev-vdW-DF2 single point, with a search for lower electronic states, 3 runs (200 to 233 atoms): 58 to 180 s each on 16 vCPUs (AMD EPYC, Intel Xeon).", "optB88-vdW single point, with a search for lower electronic states, 3 runs (200 to 233 atoms): 61 to 206 s each on 16 vCPUs (AMD EPYC, Intel Xeon).", "HSE06-D3(BJ) single point, with a search for lower electronic states, 3 runs (200 to 233 atoms): 283 to 379 s each on 16 vCPUs (AMD EPYC).", "ωB97M-V single point, with a search for lower electronic states, 3 runs (200 to 233 atoms): 830 to 2,266 s each on 16 vCPUs (AMD EPYC, Intel Xeon).", "rev-vdW-DF2 single point of a molecule in the DFT code, with a search for lower electronic states, 3 runs (37 to 43 atoms): 31 to 67 s each on 16 vCPUs (AMD EPYC, Intel Xeon).", "optB88-vdW single point of a molecule in the DFT code, with a search for lower electronic states, 3 runs (37 to 43 atoms): 23 to 105 s each on 16 vCPUs (AMD EPYC, Intel Xeon).", "HSE06-D3(BJ) single point of a molecule in the DFT code, with a search for lower electronic states (37 atoms): 22 s on one H200.", "ωB97M-V single point of a molecule in the DFT code, with a search for lower electronic states (37 atoms): 55 s on one H200.", "rev-vdW-DF2 single point of a molecule in the DFT code, with a search for lower electronic states (10 atoms): 14 s on 8 vCPUs (AMD EPYC).", "optB88-vdW single point of a molecule in the DFT code, with a search for lower electronic states (10 atoms): 15 s on 8 vCPUs (AMD EPYC).", "HSE06-D3(BJ) single point of a molecule in the DFT code, with a search for lower electronic states (10 atoms): 18 s on 8 vCPUs (AMD EPYC).", "ωB97M-V single point of a molecule in the DFT code, with a search for lower electronic states (10 atoms): 42 s on 8 vCPUs (AMD EPYC).", "HSE06-D3(BJ) single point of a molecule in the DFT code, with a search for lower electronic states, 2 runs (43 atoms): 91 to 124 s each on 16 vCPUs (AMD EPYC, Intel Xeon).", "ωB97M-V single point of a molecule in the DFT code, with a search for lower electronic states, 2 runs (43 atoms): 151 to 498 s each on 16 vCPUs (AMD EPYC, Intel Xeon).", "rev-vdW-DF2 single points on 7 structures in the DFT code, with a search for lower electronic states, 2 runs (237 to 270 atoms): 1,084 to 1,147 s each on 16 vCPUs (Intel Xeon).", "optB88-vdW single points on 7 structures in the DFT code, with a search for lower electronic states, 2 runs (237 to 270 atoms): 597 to 1,053 s each on 16 vCPUs (AMD EPYC, Intel Xeon).", "HSE06-D3(BJ) single points on 7 structures in the DFT code, with a search for lower electronic states, 2 runs (237 to 270 atoms): 4,545 to 5,684 s each on 16 vCPUs (Intel Xeon).", "a run of the DFT code that needed more memory, 2 runs (237 to 270 atoms): 526 to 3,329 s each on 16 vCPUs (AMD EPYC, Intel Xeon).", "ωB97M-V single points on 7 structures in the DFT code, with a search for lower electronic states, 2 runs (237 to 270 atoms): 12,026 to 16,349 s each on 32 vCPUs (Intel Xeon).", "r²SCAN+rVV10 force constants by finite differences in the DFT code, 5 runs (37 to 237 atoms): 454 to 2,589 s each on 16 vCPUs (AMD EPYC, Intel Xeon)."]}